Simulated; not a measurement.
{"formula": "Ba2ZnTeO6", "space_group": "Fm-3m", "property": "Seebeck coefficient against doping and temperature", "of": {"carriers": "holes"}, "method": {"name": "Boltzmann equation at a constant relaxation time, on r²SCAN's bands with spin–orbit coupling", "program": "The DFT code and BoltzTraP2 26.3.1"}, "notes": ["BoltzTraP2 interpolated the bands from 74 k-points that symmetry leaves distinct, and misses further points near the edges by about 1 meV.", "Each mass is that of one parabolic band with as many holes and the same conductivity or Seebeck coefficient.", "While one sign of carrier conducts, the coefficient depends on how the relaxation time changes with energy, and not on its length. The second set of values has scattering in proportion to the density of states, which in doped crystals missed measurements by more, nearly always falling short, and sometimes had the wrong sign.", "Doping only moves the Fermi level in the static crystal's bands, which is crude at 10²¹ per cm³. Phonon drag and polarons are left out, and whether the crystal can be so doped or so heated isn't calculated.", "The remaining notes are on the crystal's structure and ground state.", "The gap of an oxide of Zn, Cd, In or tetravalent Sn in r²SCAN is often half the real one."], "caution": "Some of these results are doubtful; see the notes after them.", "structure": {"cell": {"a": 8.148}, "sites": [["Ba", "8c", 0.25, 0.25, 0.25], ["Zn", "4a", 0, 0, 0], ["Te", "4b", 0.5, 0.5, 0.5], ["O", "24e", 0.2617, 0, 0]], "relaxed_in": "r²SCAN", "starting_structure": "a calculated one from the Materials Project"}, "values": {"net_doping_per_cm3": [1e+18, 1e+19, 1e+20, 1e+21], "seebeck_coefficient_microvolt_per_K": {"300 K": [745, 546, 350, 162], "600 K": [816, 618, 419, 223], "900 K": [850, 653, 455, 257]}, "seebeck_coefficient_with_scattering_by_density_of_states_microvolt_per_K": {"300 K": [680, 482, 290, 127], "600 K": [776, 578, 380, 189], "900 K": [582, 617, 421, 225]}, "conductivity_over_relaxation_time_1e18_per_ohm_m_s": {"300 K": [0.013, 0.13, 1.3, 12], "600 K": [0.011, 0.11, 1.1, 10], "900 K": [0.0091, 0.091, 0.91, 8.7]}, "undoped_seebeck_coefficient_microvolt_per_K": {"900 K": -695}, "undoped_seebeck_coefficient_with_scattering_by_density_of_states_microvolt_per_K": {"900 K": -808}, "undoped_conductivity_over_relaxation_time_1e18_per_ohm_m_s": {"900 K": 0.001}, "undoped_carriers_of_each_sign_per_cm3": {"900 K": 8800000000000000.0}, "fermi_level_below_the_valence_band_top_eV": {"300 K": [-0.15, -0.09, -0.03, 0.04], "600 K": [-0.37, -0.25, -0.13, 0.0], "900 K": [-0.61, -0.43, -0.25, -0.06]}, "conductivity_mass_in_electron_masses": {"300 K": [2.2, 2.2, 2.2, 2.3], "600 K": [2.6, 2.6, 2.6, 2.7], "900 K": [3.1, 3.1, 3.1, 3.2]}, "seebeck_mass_in_electron_masses": {"300 K": [7.0, 7.0, 7.0, 6.9], "600 K": [6.1, 6.1, 6.1, 5.9], "900 K": [5.3, 5.3, 5.3, 5.2]}, "highest_power_factor_over_relaxation_time_1e10_W_per_m_K2_s": {"300 K": 32, "600 K": 52, "900 K": 58}, "doping_at_that_power_factor_per_cm3": {"300 K": 1e+21, "600 K": 1e+21, "900 K": 1e+21}, "seebeck_coefficient_at_that_power_factor_microvolt_per_K": {"300 K": 162, "600 K": 223, "900 K": 257}, "gap_of_these_bands_eV": 1.56}, "ground_state": {"method": "r²SCAN", "program": "dft", "energy_above_hull_meV_per_atom": 0, "magnetic_order": "none"}, "notes_on_the_results": {"notes": ["The bands have a gap of 1.56 eV, against a gap of 1.56 eV without spin–orbit coupling.", "Within 0.3 eV of their top, the valence bands have maxima at Γ (one valley, shared by 2 bands) and at Γ (one valley, 0.02 eV lower).", "At 900 K and light doping, the undoped crystal's own electrons and holes shrink the second set's values, which then hang on the gap.", "The undoped values hang on the gap, and the coefficient above all on the assumption that electrons and holes have the same relaxation time. At 900 K they hold only for a perfect crystal, since a real one's defects can outnumber so few carriers. At 900 K the coefficient can be tens of μV/K off, since the sums count no state over 18 kT from the Fermi level. At 300 and 600 K the gap is too wide for the sums to give them.", "The highest power factor is sought among the dopings of 10¹⁷ to 10²¹ per cm³ that give the coefficient the carriers' own sign, and leave the Fermi level within 0.5 eV of the gap. At 300, 600 and 900 K it is still rising at one of those limits."], "on_the_method": {"known_error": "In our only tests with gaps over 1 eV in r²SCAN, on three oxides and TiCoSb, whose gaps reach 2.2 eV, it fell short of all 14 measured coefficients, typically by a third."}}, "run_times": {"this_property": ["r²SCAN+SOC single point with band energies, 2 runs (10 atoms, 4×4×4 k-mesh): 11 s (bands at 10 k-points) and 18 s (bands at 20 k-points) on 4 vCPUs (AMD EPYC).", "r²SCAN+SOC single point with band energies (10 atoms, 4×4×4 k-mesh, bands at 72 k-points): 15 s on 16 vCPUs (AMD EPYC).", "BoltzTraP2, band interpolation and Boltzmann transport (10 atoms, 12 bands, 74 irreducible k-points): 7 s on 4 vCPUs (Intel Xeon).", "BoltzTraP2, band interpolation and search for valleys (10 atoms, 12 bands, 74 irreducible k-points): 3 s on 4 vCPUs (Intel Xeon).", "Together these used 6.6 vCPU-minutes."]}}